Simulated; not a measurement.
{"formula": "CsB3O5", "space_group": "P2_12_12_1", "property": "large polarons", "method": {"name": "r²SCAN, by Fröhlich's model and Feynman's solution of it, from the band masses, the Born charges and the vibrations at Γ", "program": "dft", "known_error": "In our tests on six simple semiconductors and halides, the electrons' coupling lay within 20% of the value that follows from measurements in five (listed by Devreese, arXiv:cond-mat/0004497) and was half of it in CuCl (whose measured phonon we took from memory), and holes, edges of d or f bands and compounds of Pb, Bi or Po weren't tested."}, "notes": ["Masses are in electron masses, at the polar phonons' energy from each band edge, and α is the Fröhlich coupling. The model leaves out short-range forces, which can trap a carrier whatever its α.", "Here k is in the reciprocal vectors of the cell that is given.", "The remaining notes are on the crystal's structure and ground state.", "The gap in r²SCAN is typically 20 to 30% too narrow, by our tests."], "caution": "Some of these results are doubtful; see the notes after them.", "values": {"electron_frohlich_coupling": 4.03, "electron_polaron_binding_meV": 162, "electron_polaron_mass_m_e": 1.4, "hole_frohlich_coupling": null, "hole_polaron_binding_meV": null, "hole_polaron_mass_m_e": null, "mean_longitudinal_polar_phonon_meV": 38}, "structure": {"cell": {"a": 6.047, "b": 8.48, "c": 9.599}, "sites": [["Cs", "4a", 0.0072, 0.2359, 0.1326], ["B", "4a", 0.0306, 0.9255, 0.8038], ["B", "4a", 0.071, 0.1472, 0.6445], ["B", "4a", 0.2364, 0.6275, 0.033], ["O", "4a", 0.0447, 0.7697, 0.7745], ["O", "4a", 0.0891, 0.5619, 0.944], ["O", "4a", 0.1277, 0.4804, 0.6026], ["O", "4a", 0.1682, 0.03, 0.7387], ["O", "4a", 0.2502, 0.2159, 0.5608]], "relaxed_in": "r²SCAN", "starting_structure": "a measured one from the Crystallography Open Database"}, "ground_state": {"method": "r²SCAN", "program": "dft", "energy_above_hull_meV_per_atom": 0, "magnetic_order": "none"}, "notes_on_the_results": {"notes": ["ε∞ is 2.44 and ε₀ is 5.84, and 1/ε∞ − 1/ε₀, as a mean over directions, is 0.238. The longitudinal polar modes that screen most lie between 11 and 177 meV. One mean stands for them only roughly.", "Electrons, at Γ: the conductivity mass is 0.55, and α uses ⟨√m⟩² = 0.55. Summed over the polar modes, α is 4.03, and with a mean phonon of 38 meV the length √(ħ/2mω) is 13.6 Å. The polaron is bound by 162 meV, and its mass is 1.4.", "Holes, at a point near k = (0, 0.23, 0): the conductivity mass is 1.2, and α uses ⟨√m⟩² = 7.9. Summed over the polar modes, α is 15.25, and with a mean phonon of 38 meV the length √(ħ/2mω) is 3.6 Å. The polaron is bound by 1050 meV, and its mass is 39. With the band's anisotropy, the coupling is taken to add to the polaron's mass as α = 8.06 would in a round band. By direction and band, the masses run from about 6.1 to 25 or more, so one mass stands for them only roughly. The polaron's binding and mass are unsure, since so strongly coupled a carrier may well trap itself and hop, which a large polaron's model doesn't describe. None of these numbers for the holes counts as a value, since in some directions their band turns back short of the energy at which its mass is fitted, which can make the conductivity mass several times too light."]}, "run_times": {"this_property": ["r²SCAN DFPT Γ-point phonons, permittivity and Born charges with their ground state (36 atoms, 24 k-points, further k-points of its own for the field's response): 73 s on 16 vCPUs (AMD EPYC).", "r²SCAN single point with band energies, 2 runs (36 atoms, 24 k-points): 15 s (bands at 56 k-points) and 24 s (bands at 98 k-points) on 16 vCPUs (AMD EPYC).", "Together these used 30 vCPU-minutes."]}}